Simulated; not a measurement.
{"material": "amorphous Ti₆₇Hf₂₃Si₁₀ oxide", "family": "amorphous high-κ oxides", "design": {"base": "Ti", "second": "Hf", "second_percent": 23, "third": "Si", "third_percent": 10, "fourth": null, "fourth_percent": 0, "nitrogen": 0}, "nominal_atomic_percent": {"Hf": 7.67, "O": 66.67, "Si": 3.33, "Ti": 22.33}, "method": "One cell of this glass, which learned potentials quenched from the melt and DFT then relaxed. One cell's values scatter about the glass's. Springs kept the hot anions from pairing. So fast a quench leaves more disorder than a real glass has, and the composition may really crystallise or unmix. VASP then calculated the cells in r²SCAN+rVV10 at one k-point, without spin. A cell counts as relaxed if no force is over 0.15 eV/Å. A learned potential proposes how the ions follow a strain or a field, and directions in which it slides are pinned. That can leave one cell's modulus a fifth too high. The moduli are Voigt's averages, an upper bound. Neighbours are counted within 1.32 times the cation's usual distance to its three nearest anions, and their means are over the cations. The mean bond length averages each kind of bond's median. The formation energy is from the elements' crystals and molecules, whose runs had their own cutoff and k-meshes, with no correction. The electrons' responses are plain r²SCAN's. The spectrum is of independent electrons on a finer mesh, with the empty bands raised by HSE06's shift. Tauc's line is fitted where α is 30,000 to 200,000 per cm, and no gap is given where it ends well below the cells' lowest transitions. The index is at 633 nm, from ε∞ in a finite field, with that spectrum's dispersion.", "check_against_measurements": {"summary": "Against measurements on dense films and bulk glasses of oxides and oxynitrides, this method's mean error, and its root-mean-square error in a change, were: density 1% low and 5% (45 cases); Young's modulus 18% low and 21% (29 cases); index 1% high and 3% (34 cases); dielectric constant κ 3% low and 37% (76 cases); Tauc gap 13% low and 23% (31 cases, and 1 with no value). Over amorphous materials of all sorts, they were 1% high and 2% for 50 bond lengths, and 1% high and 13% for 53 coordination numbers. No formation energy or thermal conductivity was compared.", "properties": {"density": {"bar": "met", "least_change_taken_as_resolved": "12%"}, "Young's modulus": {"bar": "missed, with an error in a change of 21% (23% among films), against a bar of 11% and 64% for predicting no change", "least_change_taken_as_resolved": "26%"}, "refractive index": {"bar": "missed, with an error in a change of 4.1% among films, against a bar of 3.5% and 19% for predicting no change", "least_change_taken_as_resolved": "7%"}, "dielectric constant κ": {"bar": "missed, with an error in a change of 37% (45% among films), against a bar of 15% and 90% for predicting no change", "least_change_taken_as_resolved": "57%"}, "Tauc gap": {"bar": "missed, with an error in a change of 23%, against a bar of 9% and 39% for predicting no change", "least_change_taken_as_resolved": "26%"}, "mean bond length": {"bar": "missed, with an error in a change of 2.7% among films, against a bar of 2% and 22% for predicting no change", "least_change_taken_as_resolved": "4%"}, "mean coordination number": {"bar": "missed, with an error in a change of 13% (15% among films), against a bar of 10% and 69% for predicting no change", "least_change_taken_as_resolved": "17%"}}}, "atoms_in_the_cell": {"Hf": 8, "O": 66, "Si": 3, "Ti": 22}, "density_g_per_cm3": 5.158, "youngs_modulus_gpa": 108.276, "mean_coordination": 5.515, "mean_bond_length_angstrom": 1.951, "formation_energy_ev_per_atom": -3.351, "static_dielectric_constant": 24.908, "refractive_index": 2.236, "tauc_gap_ev": 4.296, "bulk_modulus_gpa": 92.016, "shear_modulus_gpa": 41.521, "electronic_dielectric_constant": 4.753, "hse06_gap_between_levels_at_gamma_ev": 4.191, "failures": [], "structure_from_the_learned_potential": {"cubic_cell_side_angstrom": 10.518, "positions_angstrom": {"Hf": [[2.557, 8.051, 5.905], [6.126, 4.099, 2.335], [7.954, 8.617, 9.029], [3.756, 2.293, 3.644], [5.736, 7.225, 4.106], [10.382, 6.957, 4.337], [5.605, 10.124, 5.66], [1.412, 9.379, 2.516]], "O": [[2.793, 1.686, 10.28], [8.889, 9.998, 7.923], [6.622, 5.773, 5.471], [4.807, 5.951, 7.656], [3.787, 6.92, 4.646], [0.152, 4.095, 4.041], [1.923, 2.228, 4.927], [6.986, 8.049, 2.769], [5.579, 3.176, 4.115], [9.813, 0.628, 5.934], [2.643, 3.731, 7.201], [4.236, 1.064, 5.261], [7.873, 6.932, 0.34], [4.595, 2.952, 1.784], [0.599, 5.588, 8.354], [2.051, 10.108, 6.189], [0.178, 0.585, 3.173], [1.221, 6.084, 2.691], [6.833, 8.205, 5.568], [1.865, 4.219, 10.104], [7.427, 0.313, 5.136], [7.772, 4.166, 3.617], [9.635, 7.349, 9.29], [8.265, 0.092, 2.557], [4.967, 9.391, 1.246], [6.327, 0.41, 7.358], [5.625, 3.504, 6.815], [8.306, 4.889, 9.162], [2.104, 2.65, 2.278], [10.22, 8.582, 1.896], [0.211, 3.641, 6.674], [7.756, 4.212, 1.123], [1.44, 6.07, 5.454], [3.114, 0.244, 2.92], [3.132, 5.14, 1.45], [1.768, 7.175, 10.334], [7.839, 2.148, 8.425], [1.247, 1.15, 7.953], [8.05, 2.726, 5.928], [9.069, 6.472, 5.748], [3.085, 4.288, 4.143], [9.326, 8.747, 4.415], [2.682, 7.35, 7.823], [1.389, 8.391, 4.246], [9.07, 6.369, 2.849], [5.713, 0.918, 10.23], [2.127, 9.694, 0.674], [0.106, 0.636, 0.231], [5.259, 5.775, 2.782], [4.393, 8.799, 6.639], [4.425, 7.099, 10.056], [10.061, 5.387, 0.619], [0.822, 9.348, 8.89], [0.502, 8.194, 6.765], [5.657, 0.759, 2.668], [7.459, 7.099, 7.803], [5.973, 8.924, 8.838], [3.921, 1.289, 7.832], [7.945, 1.693, 0.621], [3.012, 7.925, 2.194], [4.555, 3.784, 9.634], [10.148, 2.981, 9.457], [4.895, 9.142, 3.952], [9.875, 2.786, 2.058], [7.806, 9.45, 0.405], [3.592, 9.506, 9.27]], "Si": [[4.558, 10.066, 2.662], [7.607, 6.895, 6.236], [8.988, 6.03, 10.058]], "Ti": [[6.761, 3.807, 5.42], [3.013, 5.874, 3.186], [4.382, 4.214, 7.87], [1.653, 0.325, 9.815], [1.464, 5.689, 0.757], [8.417, 8.05, 1.77], [1.451, 4.234, 5.522], [9.049, 10.426, 4.321], [8.071, 1.122, 6.907], [9.079, 4.558, 2.431], [3.323, 3.297, 0.372], [8.415, 3.134, 9.753], [4.571, 7.63, 8.33], [9.471, 1.067, 1.5], [3.505, 8.344, 0.46], [2.645, 1.282, 6.597], [4.994, 0.115, 8.808], [0.867, 3.826, 8.375], [0.293, 10.034, 7.223], [6.696, 0.304, 1.101], [0.762, 2.454, 3.36], [0.944, 7.398, 8.517]]}}, "structure_relaxed_by_dft": {"cubic_cell_side_angstrom": 10.525, "positions_angstrom": {"Hf": [[2.562, 8.057, 5.907], [6.131, 4.1, 2.339], [7.956, 8.62, 9.051], [3.762, 2.29, 3.641], [5.733, 7.229, 4.107], [10.387, 6.957, 4.354], [5.604, 10.13, 5.667], [1.41, 9.407, 2.537]], "O": [[2.81, 1.666, 10.288], [8.891, 9.995, 7.934], [6.623, 5.78, 5.468], [4.805, 5.952, 7.644], [3.782, 6.929, 4.644], [0.167, 4.115, 4.046], [1.923, 2.226, 4.923], [6.976, 8.069, 2.773], [5.581, 3.175, 4.112], [9.821, 0.609, 5.931], [2.65, 3.719, 7.191], [4.233, 1.073, 5.267], [7.891, 6.965, 0.339], [4.599, 2.954, 1.783], [0.625, 5.58, 8.379], [2.048, 10.115, 6.195], [0.183, 0.586, 3.174], [1.233, 6.088, 2.686], [6.827, 8.215, 5.577], [1.856, 4.19, 10.128], [7.431, 0.286, 5.136], [7.781, 4.177, 3.616], [9.645, 7.35, 9.275], [8.264, 0.119, 2.562], [4.963, 9.402, 1.244], [6.327, 0.418, 7.362], [5.629, 3.506, 6.813], [8.305, 4.897, 9.173], [2.102, 2.659, 2.278], [10.226, 8.626, 1.883], [0.211, 3.638, 6.687], [7.767, 4.228, 1.131], [1.433, 6.075, 5.489], [3.115, 0.252, 2.921], [3.144, 5.14, 1.439], [1.779, 7.175, 10.341], [7.863, 2.142, 8.423], [1.241, 1.151, 7.957], [8.04, 2.7, 5.91], [9.068, 6.486, 5.76], [3.079, 4.3, 4.154], [9.323, 8.739, 4.388], [2.691, 7.359, 7.828], [1.389, 8.382, 4.246], [9.088, 6.385, 2.852], [5.719, 0.933, 10.24], [2.121, 9.683, 0.687], [0.129, 0.649, 0.23], [5.257, 5.773, 2.789], [4.392, 8.81, 6.645], [4.439, 7.101, 10.059], [10.066, 5.402, 0.623], [0.829, 9.345, 8.89], [0.506, 8.201, 6.763], [5.656, 0.764, 2.682], [7.446, 7.105, 7.82], [5.977, 8.942, 8.841], [3.922, 1.274, 7.831], [7.952, 1.702, 0.621], [3.021, 7.93, 2.2], [4.555, 3.786, 9.626], [10.144, 2.997, 9.487], [4.887, 9.147, 3.961], [9.878, 2.787, 2.067], [7.807, 9.471, 0.414], [3.594, 9.511, 9.291]], "Si": [[4.56, 10.069, 2.667], [7.598, 6.905, 6.248], [8.995, 6.042, 10.064]], "Ti": [[6.767, 3.806, 5.415], [3.026, 5.882, 3.171], [4.384, 4.219, 7.862], [1.673, 0.298, 9.824], [1.469, 5.678, 0.744], [8.432, 8.061, 1.798], [1.467, 4.249, 5.526], [9.048, 10.428, 4.319], [8.067, 1.104, 6.92], [9.095, 4.56, 2.431], [3.332, 3.287, 0.364], [8.406, 3.144, 9.761], [4.584, 7.632, 8.336], [9.481, 1.069, 1.49], [3.499, 8.339, 0.464], [2.651, 1.289, 6.591], [4.999, 0.118, 8.824], [0.861, 3.805, 8.377], [0.299, 10.051, 7.226], [6.698, 0.306, 1.108], [0.765, 2.461, 3.367], [0.947, 7.399, 8.509]]}}, "run_times": ["melt and quench on the learned potential PET-MAD-S 1.6 (with VASP's single points, to correct its pressure), 6 runs (99 to 102 atoms): 7,202 to 9,181 s each on 4 vCPUs (AMD EPYC).", "r²SCAN+rVV10 relaxation in VASP, 6 runs (99 to 102 atoms): 314 to 2,814 s each on 16 vCPUs (AMD EPYC, Intel Xeon).", "r²SCAN response to a field in VASP, 4 runs (99 to 102 atoms): 887 to 2,087 s each on 16 vCPUs (AMD EPYC, Intel Xeon).", "r²SCAN+rVV10 force constants in VASP, 4 runs (99 to 102 atoms): 900 to 1,348 s each on 16 vCPUs (AMD EPYC, Intel Xeon).", "r²SCAN+rVV10 elastic constants in VASP, 6 runs (99 to 102 atoms): 947 to 2,650 s each on 16 vCPUs (AMD EPYC, Intel Xeon).", "HSE06 levels in VASP, 4 runs (99 to 102 atoms): 219 to 320 s each on 16 vCPUs (AMD EPYC, Intel Xeon).", "r²SCAN optical spectrum in VASP, 4 runs (99 to 102 atoms): 638 to 819 s each on 16 vCPUs (AMD EPYC, Intel Xeon)."]}